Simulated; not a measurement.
{"formula": "Cs2NiP2S6", "space_group": "P2_1/c", "property": "Bader charges", "method": {"name": "r²SCAN+rVV10, with Bader's analysis of the density", "program": "our DFT code", "known_error": "In our tests on over 100 crystals, our DFT code's and VASP's mean charges of an element differed by 0.01 e in the median, and by about 0.3 e at most, in perchlorates, where our DFT code's match a calculation with all the electrons."}, "notes": ["A Bader charge is not an oxidation state: in a salt it's usually smaller, and in an alloy it also counts how the atoms share the space.", "Our own script averages the atoms' charges, and gives any maximum of the density on a bond between two like atoms of a non-metal or metalloid to those atoms.", "The remaining notes are on the crystal's structure and ground state.", "Without a U, the gap in r²SCAN+rVV10 of a compound with moments on an open d shell can be several times too narrow.", "r²SCAN+rVV10 can choose the wrong magnetic order, or give one to a crystal that really has none."], "values": {"mean_charges_e": {"Cs": 0.84, "Ni": 0.88, "P": 1.45, "S": -0.91}, "mean_basin_volumes_Å3": {"Cs": 36.5, "Ni": 11.0, "P": 10.2, "S": 30.0}}, "structure": {"cell": {"a": 5.913, "b": 12.642, "c": 9.361, "beta": 125.67}, "sites": [["Cs", "4e", 0.2935, 0.1722, 0.5298], ["Ni", "2a", 0, 0, 0], ["P", "4e", 0.3306, 0.539, 0.3783], ["S", "4e", 0.0196, 0.0689, 0.7619], ["S", "4e", 0.2068, 0.658, 0.4628], ["S", "4e", 0.4827, 0.0757, 0.2386]], "relaxed_in": "r²SCAN+rVV10", "starting_structure": "a measured one from the Crystallography Open Database"}, "ground_state": {"method": "r²SCAN+rVV10", "program": "our DFT code", "energy_above_hull_meV_per_atom": 0, "magnetic_order": "antiferromagnetic"}, "run_times": {"this_property": ["Our DFT code, r²SCAN+rVV10 single point with Bader charges (44 atoms, 40 k-points, spin-polarised): 2.3 min on 16 vCPUs (AMD EPYC)."]}}